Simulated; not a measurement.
{"formula": "Ti3NbC4", "space_group": "Cmmm", "property": "electric field gradients and quadrupole couplings", "method": {"name": "r²SCAN", "program": "dft", "known_error": "In our tests on 74 crystals, 83 quadrupole couplings of various elements lay typically 10% from the measured ones, and within 25% four times in five, though small ones can be far off."}, "notes": ["The gradients are for atoms at rest. Vzz is the tensor's principal value of largest size. A coupling is the size of eQVzz/h, for the isotope's tabulated quadrupole moment Q (Stone, IAEA, INDC(NDS)-0833, 2021). A site's number counts its element's sites in the structure's order."], "caution": "Some of these results are doubtful; see the notes after them.", "structure": {"cell": {"a": 6.179, "b": 8.729, "c": 3.093}, "sites": [["Ti", "2a", 0, 0, 0], ["Ti", "4f", 0.25, 0.25, 0.5], ["Nb", "2b", 0.5, 0, 0], ["C", "4h", 0.2463, 0, 0.5], ["C", "4i", 0, 0.2484, 0]], "relaxed_in": "r²SCAN", "starting_structure": "a calculated one from the Alexandria database"}, "values": {"sites": {"Ti1": {"Vzz_1e21_V_per_m2": 0.38, "asymmetry": 0.07, "isotope": "49Ti", "quadrupole_coupling_size_MHz": 2.25, "highest_NQR_line_MHz": 0.482}, "Ti2": {"Vzz_1e21_V_per_m2": -0.4, "asymmetry": 0.65, "isotope": "49Ti", "quadrupole_coupling_size_MHz": 2.41, "highest_NQR_line_MHz": 0.492}, "Nb": {"Vzz_1e21_V_per_m2": 0.77, "asymmetry": 0.15, "Vzz_axis": "along c", "isotope": "93Nb", "quadrupole_coupling_size_MHz": 5.94, "highest_NQR_line_MHz": 0.988}, "C1": {"Vzz_1e21_V_per_m2": 0.13, "asymmetry": 0.29}, "C2": {"Vzz_1e21_V_per_m2": -0.18, "asymmetry": 0.03}}}, "ground_state": {"method": "r²SCAN", "program": "dft", "energy_above_hull_meV_per_atom": 1, "magnetic_order": "none"}, "notes_on_the_results": {"notes": ["At Nb, a coarser mesh of k-points changes the gradient by 10%.", "By Löwdin's projections, Nb's d orbitals hold 3.89 electrons, and dxy + dx²−y² − (dxz + dyz)/2 − dz² is 0.00, with z along the axis of Vzz. These counts move charge from anions to cations, so they compare only between sites with like neighbours, and to about 0.03 electron. A positive imbalance makes Vzz more positive, but uneven p orbitals, which aren't counted, often outweigh it.", "At Ti1, Ti2, C1 and C2, a coarser mesh of k-points may change the gradient by up to a quarter, or by 0.04 × 10²¹ V/m² where it is small."]}, "run_times": {"this_property": ["r²SCAN single point with electric field gradients, 2 runs (8 atoms): 9 s (2,448 k-points) and 12 s (4,394 k-points) on 16 vCPUs (AMD EPYC).", "r²SCAN single point (8 atoms, 1,024 k-points): 19 s on 4 vCPUs (AMD EPYC).", "Together these used 6.9 vCPU-minutes."]}}